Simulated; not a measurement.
{"material": "AlN with B on 4.17% of the cation sites, as a (0001) film at +2% biaxial strain", "series": ["AlN with 2 B on cation sites, in a cell of 48 formula units, as a film: the strain changes", "AlN with n B on cation sites, in a cell of 48 formula units, as a film at +2% strain: the number n changes"], "method": "Plane-wave PAW DFT in our DFT code, with static nuclei, in a neutral periodic cell of 48 formula units, Al46B2N48. Structures were searched with the learned potential PET-MAD, which also proposed the steps, and relaxed on r²SCAN+rVV10's forces at the k-point (¼, ¼, ¼). Values in r²SCAN, PBEsol and LDA are each relaxed again in that functional, on its own lattice, and HSE06's are single points on the r²SCAN+rVV10 structures. Energies, gaps and charges are taken on four k-points that include Γ, after a search for lower electronic states, which also tries spin in the main method, and in the others if the gap is narrow. A gap is between the last filled and the first empty level there, a defect's included. The smooth cutoff is centred at 570 eV, or 510 eV in HSE06. The film is a bulk cell with no surfaces, whose plane is held at this strain from the same composition's stress-free wurtzite phase (positive is tensile). Its height is free. The cations are in one fixed quasi-random arrangement. Coordinations are Hoppe's effective ones, with their weighted bond lengths. The dopants' and vacancies' sites aren't searched again in the reversed state, so it can differ in energy. Uniform reversal is a climbing elastic band on which the columns of atoms along c are held in step. The atoms are otherwise free. A barrier is its top over the starting state. That top wasn't tested for a second unstable direction, so a lower way may lie beside it. The polarisation is half the charge that a reversal moves along c, by Berry phases. Those phases, and the images' and the reversed state's energies, are at (¼, ¼, ¼). The steepest slope is the field along c at which the band's own path would run downhill throughout. Nothing is relaxed in a field, so it only estimates the intrinsic coercive field. Real films switch by nuclei and moving walls, at lower fields. The free path holds no atoms, and its barrier depends on the cell's size. It was searched with PET-MAD, on which its way between the saddles rests. The other methods have only the saddle that is highest in the main one.", "known_errors": ["The checks against measurements give mean differences, for r²SCAN+rVV10 unless another method is named. Our marks were set beforehand. A value's is in brackets, and changes between compositions or stresses have to be within 50% of their size, with 80% going the right way.", "The polarisation, against the remanent one of AlScN, AlBN, AlYN, AlGdN, GaScN and ZnMgO films: 7% off on 15 values (mark 10%); the changes are 37% off; 6 of 6 go the right way. This met our marks.", "The steepest slope of a uniform reversal's energy against its polarisation, in stress-free cells, against alloy films' coercive fields: 4.0 times as large on 9 values (mark 50%). This missed our marks. In clamped AlScN it's 6 times. Films switch by nuclei and moving walls.", "That slope's relative changes, against those of coercive fields: the changes are 39% off; 12 of 14 go the right way. This met our marks.", "Barriers have no measured values. Other dopants weren't checked, nor the effects of vacancies.", "VASP's r²SCAN+rVV10 differs by 1% on 6 barriers (of 228 meV per formula unit on average).", "In undoped crystals, on 24 barriers (of 409 meV per formula unit on average), the differences from the RPA are 3% for r²SCAN+rVV10, 4% for r²SCAN, 8% for PBEsol, 4% for LDA and 2% for HSE06.", "The free path is searched twice, the second time harder, and the lower sound one is kept. ", "Our DFT code warns that the Berry phases' mesh is coarse, but 2×2×4 k-points changed 7 polarisations by 0.2% at most.", "Another quasi-random arrangement of the dopants changed 12 uniform barriers by 4% on average, and 19 meV per formula unit at most."], "starting_state": {"r²SCAN+rVV10": {"a_A": 3.144, "c_A": 4.881, "c_over_a": 1.553, "mean_u": 0.3868, "least_and_most_buckling_of_a_column_A": [0.53, 0.7], "volume_per_cation_site_A3": 20.89, "by_element": {"Al": {"coordination": 4.0, "bond_A": 1.905, "bader_charge_e": 2.5}, "B": {"coordination": 3.9, "bond_A": 1.68, "bader_charge_e": 2.17}, "N": {"coordination": 3.9, "bond_A": 1.888, "bader_charge_e": -2.48}}, "mean_stress_in_the_plane_GPa": 9.0}, "gap_eV": {"r²SCAN+rVV10": 4.51, "HSE06": 5.25}}, "uniform_reversal": {"by the layered hexagonal structure": {"motion": "Each buckled layer flattens, and buckles the other way.", "barrier_meV_per_formula_unit": {"r²SCAN+rVV10": 293.9, "r²SCAN": 299.5, "PBEsol": 264.8, "LDA": 268.7, "HSE06": 291.9}, "polarisation_uC_per_cm2": {"r²SCAN+rVV10": 127.8, "r²SCAN": 127.8, "PBEsol": 126.2, "LDA": 128.1}, "steepest_slope_as_a_field_there_and_back_MV_per_cm": {"r²SCAN+rVV10": [30.4, 30.4], "r²SCAN": [30.6, 30.6], "PBEsol": [27.3, 27.1], "LDA": [28.1, 28.1]}, "reversed_state's_energy_meV_per_formula_unit": {"r²SCAN+rVV10": 0.0, "r²SCAN": 0.0, "PBEsol": 0.0, "LDA": 0.0}, "r²SCAN+rVV10": {"anions'_mean_travel_against_the_cations_A": 1.105, "effective_charge_of_an_anion_over_that_travel_e": -3.02, "images": {"charge_switched_uC_per_cm2": [0.0, 8.4, 20.0, 35.6, 58.4, 90.4, 127.8, 165.5, 197.3, 220.1, 235.8, 247.4, 255.7], "energy_meV_per_formula_unit": [0.0, 16.8, 60.8, 121.3, 196.4, 266.6, 294.2, 266.3, 196.3, 121.4, 60.6, 16.8, 0.0], "largest_force_left_eV_per_A": 0.05}}, "top": {"r²SCAN+rVV10": {"a_A": 3.144, "c_A": 4.36, "c_over_a": 1.387, "mean_u": 0.5, "least_and_most_buckling_of_a_column_A": [0.0, 0.0], "volume_per_cation_site_A3": 18.66, "by_element": {"Al": {"coordination": 3.9, "bond_A": 1.867, "bader_charge_e": 2.53}, "B": {"coordination": 3.0, "bond_A": 1.53, "bader_charge_e": 2.29}, "N": {"coordination": 3.6, "bond_A": 1.831, "bader_charge_e": -2.52}}, "mean_stress_in_the_plane_GPa": -17.3}, "gap_eV": {"r²SCAN+rVV10": 3.93, "HSE06": 4.63}}}}, "lowest_free_path_found": {"search": "PET-MAD relaxed 10 paths, towards 1 reversed state. The one that was kept, by its r²SCAN+rVV10 top, began as the route by the layered hexagonal structure, taken by single columns. It has 22 high summits in PET-MAD, of which r²SCAN+rVV10 refined 1.", "barrier_meV_per_formula_unit": {"r²SCAN+rVV10": 79.4, "r²SCAN": 76.5, "PBEsol": 76.5, "LDA": 79.4, "HSE06": 76.8}, "r²SCAN+rVV10": {"barrier_eV_per_cell": 3.81, "barrier_over_the_lowest_uniform_one": 0.27, "columns_at_the_top": {"under a fifth of the way": 10, "on their way": 1, "over four fifths of the way": 13}}, "top": {"r²SCAN+rVV10": {"a_A": 3.144, "c_A": 4.932, "c_over_a": 1.569, "mean_u": 0.5148, "least_and_most_buckling_of_a_column_A": [-0.71, 0.71], "volume_per_cation_site_A3": 21.11, "by_element": {"Al": {"coordination": 3.9, "bond_A": 1.898, "bader_charge_e": 2.5}, "B": {"coordination": 4.0, "bond_A": 1.665, "bader_charge_e": 2.19}, "N": {"coordination": 3.9, "bond_A": 1.88, "bader_charge_e": -2.49}}, "mean_stress_in_the_plane_GPa": 7.3}, "gap_eV": {"r²SCAN+rVV10": 4.2, "HSE06": 4.93}}}, "changes": {"from": "AlN with B on 4.17% of the cation sites, as a (0001) film at 0% biaxial strain", "the barrier to uniform reversal by the layered hexagonal structure, in meV per formula unit": {"r²SCAN+rVV10": -132.4, "r²SCAN": -129.3, "PBEsol": -129.0, "LDA": -135.2, "HSE06": -130.2, "methods_agree_on_the_sign": "yes"}, "the barrier on the lowest free path found, in meV per formula unit": {"r²SCAN+rVV10": -8.3, "r²SCAN": -7.6, "PBEsol": -8.8, "LDA": -9.3, "HSE06": -7.8, "methods_agree_on_the_sign": "yes"}, "the polarisation that reverses by the layered hexagonal structure, in μC/cm²": {"r²SCAN+rVV10": -9.3, "r²SCAN": -9.0, "PBEsol": -9.7, "LDA": -10.1, "methods_agree_on_the_sign": "yes"}}, "r²SCAN+rVV10_structure_at_the_top_by_the_layered_hexagonal_structure": {"cell_A": [[9.432, 0.0, 0.0], [0.0, 10.891, 0.0], [0.0, 0.0, 8.72]], "fractional_positions": {"Al": "0.9975 0.9989 0.9744; 0.1659 0.2491 0.9741; 0.9973 0.1656 0.2259; 0.1673 0.4136 0.2246; 0.0063 0.9989 0.4690; 0.1714 0.2408 0.4696; 0.9996 0.1661 0.7174; 0.1672 0.4149 0.7188; 0.0004 0.5005 0.9760; 0.1663 0.7493 0.9776; 0.9937 0.6678 0.2244; 0.1706 0.9190 0.2142; 0.0027 0.5011 0.4675; 0.1723 0.7571 0.4658; 0.0025 0.6678 0.7190; 0.1699 0.9182 0.7291; 0.3346 0.9986 0.9729; 0.5011 0.2517 0.9746; 0.3362 0.1610 0.2137; 0.5042 0.4230 0.2245; 0.4958 0.2436 0.4689; 0.3335 0.1628 0.7303; 0.4989 0.4150 0.7188; 0.3333 0.4997 0.9760; 0.5036 0.7473 0.9635; 0.3414 0.6669 0.2240; 0.5021 0.9110 0.2130; 0.3335 0.4995 0.4675; 0.4979 0.7556 0.4804; 0.3317 0.6668 0.7195; 0.4964 0.9193 0.7299; 0.6683 0.9999 0.9739; 0.8328 0.2517 0.9746; 0.6665 0.1671 0.2258; 0.8286 0.4259 0.2238; 0.6586 0.9997 0.4694; 0.8327 0.2530 0.4688; 0.6667 0.1669 0.7174; 0.8342 0.4175 0.7193; 0.6665 0.5039 0.9631; 0.8301 0.7484 0.9643; 0.8277 0.9095 0.2276; 0.6638 0.5057 0.4797; 0.8294 0.7476 0.4792; 0.6654 0.6680 0.7205; 0.8337 0.9173 0.7158", "B": "0.3341 0.9989 0.4705; 0.6659 0.6677 0.2228", "N": "0.9979 0.9955 0.2274; 0.1685 0.2456 0.2256; 0.9981 0.1665 0.4692; 0.1688 0.4113 0.4712; 0.0011 0.9992 0.7161; 0.1680 0.2476 0.7180; 0.9988 0.1657 0.9742; 0.1661 0.4156 0.9722; 0.0019 0.5001 0.2242; 0.1678 0.7512 0.2253; 0.0021 0.6712 0.4660; 0.1927 0.9302 0.4707; 0.0012 0.5009 0.7192; 0.1673 0.7516 0.7181; 0.9989 0.6675 0.9773; 0.1622 0.9151 0.9726; 0.3378 0.9958 0.1956; 0.5000 0.2526 0.2256; 0.3347 0.1392 0.4700; 0.5001 0.4140 0.4678; 0.3333 0.0000 0.7481; 0.4978 0.2487 0.7179; 0.3343 0.1700 0.9740; 0.5022 0.4179 0.9755; 0.3327 0.4996 0.2219; 0.5258 0.7388 0.2242; 0.3349 0.6668 0.4666; 0.4742 0.9278 0.4692; 0.3334 0.5002 0.7217; 0.4944 0.7538 0.7197; 0.3344 0.6675 0.9770; 0.5056 0.9129 0.9737; 0.6651 0.9998 0.2268; 0.8312 0.2553 0.2222; 0.6673 0.1670 0.4715; 0.8315 0.4210 0.4678; 0.6655 0.9991 0.7164; 0.8339 0.2510 0.7212; 0.6666 0.1664 0.9717; 0.8320 0.4191 0.9754; 0.6653 0.5275 0.2234; 0.8073 0.7365 0.2226; 0.6622 0.6708 0.4979; 0.8322 0.9154 0.4681; 0.6657 0.4966 0.7194; 0.8377 0.7515 0.7208; 0.6667 0.6666 0.9453; 0.8327 0.9150 0.9753"}}, "run_times": ["one route's r²SCAN+rVV10 relaxations and elastic bands in our DFT code, with starts and steps from PET-MAD (96 atoms): 489 s on 8 vCPUs (AMD EPYC).", "a search for paths with PET-MAD, and its r²SCAN+rVV10 saddles in our DFT code, 2 runs (96 atoms): 1,991 to 4,746 s each on 16 vCPUs (AMD EPYC).", "r²SCAN+rVV10 single points in our DFT code, with a search for lower electronic states and Bader charges (96 atoms): 122 s on 16 vCPUs (AMD EPYC).", "the phases, bands and saddle relaxed again in r²SCAN, in our DFT code, with steps from PET-MAD (96 atoms): 424 s on 8 vCPUs (AMD EPYC).", "r²SCAN single points in our DFT code, with a search for lower electronic states (96 atoms): 38 s on 16 vCPUs (AMD EPYC).", "the phases, bands and saddle relaxed again in PBEsol, in our DFT code, with steps from PET-MAD (96 atoms): 294 s on 8 vCPUs (AMD EPYC).", "PBEsol single points in our DFT code, with a search for lower electronic states (96 atoms): 36 s on 16 vCPUs (Intel Xeon).", "the phases, bands and saddle relaxed again in LDA, in our DFT code, with steps from PET-MAD (96 atoms): 303 s on 8 vCPUs (AMD EPYC).", "LDA single points in our DFT code, with a search for lower electronic states (96 atoms): 22 s on 16 vCPUs (AMD EPYC).", "HSE06 single points in our DFT code, with a search for lower electronic states (96 atoms): 23 s on one H200.", "r²SCAN+rVV10 single points in our DFT code, with a search for lower electronic states and Berry phases (96 atoms): 96 s on 16 vCPUs (AMD EPYC).", "r²SCAN single points in our DFT code, with a search for lower electronic states and Berry phases (96 atoms): 96 s on 16 vCPUs (AMD EPYC).", "PBEsol single points in our DFT code, with a search for lower electronic states and Berry phases (96 atoms): 51 s on 16 vCPUs (AMD EPYC).", "LDA single points in our DFT code, with a search for lower electronic states and Berry phases (96 atoms): 41 s on 16 vCPUs (AMD EPYC)."]}